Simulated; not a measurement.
{"formula": "KP", "space_group": "P2_12_12_1", "property": "lattice thermal conductivity", "of": {"temperature_K": 300}, "method": {"name": "the phonons' Boltzmann equation with three-phonon, four-phonon and isotope scattering, and wave-like tunnelling between branches, on forces from r²SCAN+rVV10", "program": "The DFT code, phono3py 4.13 and FourPhonon 1.3, with our own scripts for the force constants", "known_error": "In our test of r²SCAN near 300 K on 44 crystals that are bonded in three dimensions, it lay typically 13% above single crystals' measured values and 50% above polycrystals', and one in ten was off by a factor of 2."}, "notes": ["The conductivity is a mean over directions, for the perfect lattice as it is at 0 K, whether or not that survives to this temperature.", "The force constants were fitted to the forces in 86 randomly displaced supercells, with Born charges found by perturbation theory with r²SCAN.", "The strongest bonds set the cubic forces' share, which says little of a loosely held atom.", "The carriers' medians are weighted by the heat that each mode carries, and that of the free path needn't be the product of the other two. These medians follow whichever modes still carry the heat, so more scattering can raise them.", "Branches are counted from the lowest at each wavevector.", "The phonons' mesh has 495 wavevectors, and a listed mode's share of the heat is that of all its equivalent wavevectors together. The modes nearest Γ also stand for the longer waves that the mesh misses, so their shares, and those of the lowest frequencies, depend on the mesh.", "Tunnelling between branches is in the conductivity, and is left out of the shares of the heat and of the medians.", "An element's sites are numbered in the order in which the structure lists them.", "Wavevectors q are in the reciprocal axes of the conventional cell.", "The remaining notes are on the crystal's structure and ground state.", "The gap in r²SCAN+rVV10 is typically 20 to 30% too narrow, by our tests."], "caution": "The crystal's structure or ground state is in some doubt; see the notes after the results.", "values": {"conductivity_W_per_m_K": 1.2, "conductivity_by_axis_W_per_m_K": {"a": 1.7, "b": 0.88, "c": 0.89}, "isotopically_pure_conductivity_W_per_m_K": 1.2, "conductivity_in_100_nm_grains_W_per_m_K": 0.99, "conductivity_by_axis_within_one_100_nm_grain_W_per_m_K": {"a": 1.5, "b": 0.73, "c": 0.73}, "frequency_below_which_heat_is_carried_in_100_nm_grains_cm-1": {"50%": 53, "90%": 170}, "percent_of_heat_by_the_lowest_three_branches_in_100_nm_grains": 52, "lattice_thermal_diffusivity_mm2_per_s": 0.83, "isochoric_heat_capacity_MJ_per_m3_K": 1.41, "heat_carriers": {"median_free_path_nm": 7.5, "median_speed_km_per_s": 1.8, "median_lifetime_ps": 4.0, "percent_of_heat_capacity_that_carries_half_the_heat": 1.7}, "frequency_below_which_heat_is_carried_cm-1": {"50%": 45, "90%": 144}, "percent_of_heat_by_frequency_cm-1": {"0 to 25": 29, "25 to 50": 26, "50 to 75": 21, "75 to 100": 7, "100 to 125": 5, "125 to 150": 4, "150 to 175": 1, "175 to 200": 1, "200 to 225": 1, "225 to 250": 1, "over 250": 5}, "percent_of_heat_by_branch": {"1": 16, "2": 21, "3": 22, "4": 6, "5": 6, "6": 4, "7 to 48": 26}, "modes_that_carry_the_most_heat": [{"branch": 3, "at": "q = (0, 1/9, 0)", "equivalent_wavevectors": 2, "frequency_cm-1": 24, "speed_km_per_s": 4.1, "lifetime_ps": 25, "percent_of_heat": 3.1}, {"branch": 3, "at": "q = (1/11, 0, 0)", "equivalent_wavevectors": 2, "frequency_cm-1": 25, "speed_km_per_s": 4.8, "lifetime_ps": 20, "percent_of_heat": 2.9}, {"branch": 2, "at": "q = (1/11, 0, 0)", "equivalent_wavevectors": 2, "frequency_cm-1": 15, "speed_km_per_s": 2.9, "lifetime_ps": 45, "percent_of_heat": 2.4}, {"branch": 2, "at": "q = (0, 0, 1/5)", "equivalent_wavevectors": 2, "frequency_cm-1": 18, "speed_km_per_s": 3.0, "lifetime_ps": 30, "percent_of_heat": 2.1}, {"branch": 2, "at": "q = (1/11, 1/9, 1/5)", "equivalent_wavevectors": 8, "frequency_cm-1": 25, "speed_km_per_s": 2.6, "lifetime_ps": 14, "percent_of_heat": 2.1}, {"branch": 3, "at": "q = (0, 0, 1/5)", "equivalent_wavevectors": 2, "frequency_cm-1": 24, "speed_km_per_s": 3.7, "lifetime_ps": 18, "percent_of_heat": 2.0}, {"branch": 2, "at": "q = (0, 1/9, 1/5)", "equivalent_wavevectors": 4, "frequency_cm-1": 21, "speed_km_per_s": 2.5, "lifetime_ps": 21, "percent_of_heat": 1.7}, {"branch": 2, "at": "q = (1/11, 1/9, 0)", "equivalent_wavevectors": 4, "frequency_cm-1": 20, "speed_km_per_s": 2.5, "lifetime_ps": 20, "percent_of_heat": 1.6}], "heat_capacity_weighted_anharmonic_linewidth_percent_of_frequency": 3.0, "cubic_forces_at_classical_thermal_displacements_percent_of_harmonic": 26, "four_phonon_percent_of_heat_carrying_phonons_scattering": 8, "tunnelling_percent_of_conductivity": 16}, "structure": {"cell": {"a": 6.002, "b": 6.465, "c": 11.217}, "sites": [["K", "4a", 0.0995, 0.1185, 0.4146], ["K", "4a", 0.1697, 0.3409, 0.7782], ["P", "4a", 0.0932, 0.5796, 0.5278], ["P", "4a", 0.1705, 0.186, 0.1032]], "relaxed_in": "r²SCAN+rVV10", "starting_structure": "a measured one from the Crystallography Open Database"}, "ground_state": {"method": "r²SCAN+rVV10", "program": "dft", "energy_above_hull_meV_per_atom": 0, "magnetic_order": "none"}, "notes_on_the_results": {"notes": ["The conductivity would be 8% higher without four-phonon scattering, and 1% lower in the relaxation-time approximation.", "Our own correction for the longest sound waves, which phono3py's mesh samples poorly, gives 10% of the conductivity.", "The grains' walls are taken to scatter every phonon. The conductivity in grains includes 0.19 W/(m K) of tunnelling, which was calculated again with the walls' scattering added to the modes' widths. The values by axis within one grain include tunnelling.", "Tunnelling isn't calculated again for the mean values without four-phonon scattering and with one isotope of each element, but is held at 0.19 W/(m K).", "By the fitted force constants, the lowest optical mode at Γ is 41 cm⁻¹, moving the atoms mostly along b, with 54% of its kinetic energy on K (35% on K1 and 20% on K2) and 46% on P (24% on P2 and 22% on P1); and the lowest mode of the waves that double the cell, at q = (0, 0, 1/2), is 27 cm⁻¹, moving the atoms mostly along b, with 58% of its kinetic energy on K (29% on K1 and 28% on K2) and 42% on P (21% on P2 and 21% on P1). Under 40 cm⁻¹ the fit can be off by tens of cm⁻¹, and can hide a weak instability. A mode can be low because its atoms are heavy, so these shares needn't show which atom is held most loosely.", "A separate calculation of its harmonic spectrum, by frozen waves, found no imaginary mode at its own wavevectors.", "The remaining notes are on the crystal's structure and ground state.", "Only estimates put some other structures of this formula higher, so one may still be lower. They rest partly on stored DFT results in the DFT code's r²SCAN, shifted by a fit to the scale of the DFT code's r²SCAN+rVV10, and partly on a structure that a learned potential relaxed, and DFT didn't."]}, "run_times": {"this_property": ["Drawing of randomly displaced supercells: 2 s on 4 vCPUs (AMD EPYC).", "r²SCAN+rVV10 single point, 90 runs: from 8 s (64 atoms, 4 k-points) to 30 s (80 atoms, 2×2×2 k-mesh) on 16 vCPUs (AMD EPYC), summing to 23 min.", "r²SCAN DFPT permittivity and Born charges with their ground state (16 atoms, 75 k-points, further k-points of its own for the field's response): 45 s on 16 vCPUs (AMD EPYC).", "phono3py and FourPhonon, phonon Boltzmann transport with three-phonon scattering and randomly sampled four-phonon processes, after a fit of force constants to given forces (16 atoms, 495 three-phonon q-points): 4.6 min on 16 vCPUs (AMD EPYC).", "Together these used 7.4 vCPU-hours."]}}